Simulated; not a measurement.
{"material": "amorphous Si₆₈Al₁₈Ca₁₄ oxynitride with 25% N", "family": "silicate glasses and oxynitrides", "design": {"base": "Si", "second": "Al", "second_percent": 18, "third": "Ca", "third_percent": 14, "fourth": null, "fourth_percent": 0, "nitrogen": 25}, "nominal_atomic_percent": {"Al": 6.99, "Ca": 5.44, "N": 15.28, "O": 45.85, "Si": 26.42}, "method": "One cell of this glass, which learned potentials quenched from the melt and DFT then relaxed. One cell's values scatter about the glass's. Springs kept the hot anions from pairing. So fast a quench leaves more disorder than a real glass has, and the composition may really crystallise or unmix. VASP then calculated the cells in r²SCAN+rVV10 at one k-point, without spin. A cell counts as relaxed if no force is over 0.15 eV/Å. A learned potential proposes how the ions follow a strain or a field, and directions in which it slides are pinned. That can leave one cell's modulus a fifth too high. The moduli are Voigt's averages, an upper bound. Neighbours are counted within 1.32 times the cation's usual distance to its three nearest anions, and their means are over the cations. The mean bond length averages each kind of bond's median. The formation energy is from the elements' crystals and molecules, whose runs had their own cutoff and k-meshes, with no correction. The electrons' responses are plain r²SCAN's. The spectrum is of independent electrons on a finer mesh, with the empty bands raised by HSE06's shift. Tauc's line is fitted where α is 30,000 to 200,000 per cm, and no gap is given where it ends well below the cells' lowest transitions. The index is at 633 nm, from ε∞ in a finite field, with that spectrum's dispersion.", "check_against_measurements": {"summary": "Against measurements on dense films and bulk glasses of oxides and oxynitrides, this method's mean error, and its root-mean-square error in a change, were: density 1% low and 5% (45 cases); Young's modulus 18% low and 21% (29 cases); index 1% high and 3% (34 cases); dielectric constant κ 3% low and 37% (76 cases); Tauc gap 13% low and 23% (31 cases, and 1 with no value). Over amorphous materials of all sorts, they were 1% high and 2% for 50 bond lengths, and 1% high and 13% for 53 coordination numbers. No formation energy or thermal conductivity was compared.", "properties": {"density": {"bar": "met", "least_change_taken_as_resolved": "12%"}, "Young's modulus": {"bar": "missed, with an error in a change of 21% (23% among films), against a bar of 11% and 64% for predicting no change", "least_change_taken_as_resolved": "26%"}, "refractive index": {"bar": "missed, with an error in a change of 4.1% among films, against a bar of 3.5% and 19% for predicting no change", "least_change_taken_as_resolved": "7%"}, "dielectric constant κ": {"bar": "missed, with an error in a change of 37% (45% among films), against a bar of 15% and 90% for predicting no change", "least_change_taken_as_resolved": "57%"}, "Tauc gap": {"bar": "missed, with an error in a change of 23%, against a bar of 9% and 39% for predicting no change", "least_change_taken_as_resolved": "26%"}, "mean bond length": {"bar": "missed, with an error in a change of 2.7% among films, against a bar of 2% and 22% for predicting no change", "least_change_taken_as_resolved": "4%"}, "mean coordination number": {"bar": "missed, with an error in a change of 13% (15% among films), against a bar of 10% and 69% for predicting no change", "least_change_taken_as_resolved": "17%"}}}, "atoms_in_the_cell": {"Al": 7, "Ca": 5, "N": 15, "O": 45, "Si": 26}, "density_g_per_cm3": 2.696, "youngs_modulus_gpa": 103.316, "mean_coordination": 4.289, "mean_bond_length_angstrom": 1.841, "formation_energy_ev_per_atom": -2.556, "static_dielectric_constant": 6.656, "refractive_index": 1.67, "tauc_gap_ev": 5.874, "bulk_modulus_gpa": 77.162, "shear_modulus_gpa": 40.458, "electronic_dielectric_constant": 2.741, "hse06_gap_between_levels_at_gamma_ev": 4.833, "failures": [], "structure_from_the_learned_potential": {"cubic_cell_side_angstrom": 10.82, "positions_angstrom": {"Al": [[0.237, 6.581, 9.141], [10.701, 1.946, 6.651], [2.111, 7.422, 7.58], [9.582, 6.795, 6.814], [3.755, 4.258, 3.977], [7.948, 5.243, 0.135], [6.667, 10.366, 9.501]], "Ca": [[5.946, 1.963, 3.684], [7.15, 8.123, 1.629], [0.635, 7.035, 1.327], [8.111, 10.499, 6.118], [1.846, 7.694, 4.486]], "N": [[5.381, 0.525, 0.106], [3.342, 2.299, 1.229], [0.702, 2.926, 0.947], [8.333, 3.671, 3.595], [4.966, 8.651, 1.286], [8.598, 5.648, 5.643], [10.512, 8.322, 10.186], [9.587, 1.46, 2.311], [2.091, 6.752, 9.315], [5.472, 2.95, 10.265], [3.311, 10.593, 7.278], [4.393, 8.251, 4.004], [3.125, 1.457, 9.362], [4.234, 0.426, 3.214], [7.618, 1.1, 9.72]], "O": [[9.886, 10.728, 9.109], [2.581, 9.93, 4.818], [9.098, 7.0, 8.513], [3.092, 2.878, 7.01], [5.27, 10.254, 5.448], [6.748, 5.442, 1.303], [0.445, 6.473, 7.313], [6.425, 5.677, 3.815], [7.189, 4.818, 9.477], [1.477, 1.006, 2.666], [6.112, 7.051, 5.84], [1.344, 8.801, 6.732], [7.607, 8.928, 9.876], [7.184, 2.296, 1.509], [2.392, 7.818, 2.285], [10.618, 7.419, 3.571], [2.275, 3.976, 3.084], [3.566, 7.457, 6.597], [7.958, 7.718, 3.904], [3.71, 5.819, 4.756], [4.539, 5.458, 9.798], [5.367, 4.077, 7.711], [10.629, 5.166, 10.176], [4.457, 6.227, 2.172], [9.633, 9.876, 3.889], [7.992, 10.079, 1.831], [9.092, 1.459, 7.336], [10.196, 3.333, 5.676], [2.962, 10.523, 0.964], [4.076, 9.625, 9.666], [0.254, 0.056, 0.559], [6.151, 10.189, 7.834], [9.38, 8.309, 5.911], [9.756, 2.619, 9.71], [7.727, 0.686, 4.17], [4.705, 3.32, 5.145], [9.058, 3.97, 0.937], [0.75, 0.525, 6.109], [5.417, 1.591, 6.894], [2.465, 4.008, 9.256], [8.592, 6.856, 0.267], [1.541, 10.015, 9.22], [0.815, 2.373, 8.035], [5.002, 3.852, 2.74], [2.417, 5.048, 0.687]], "Si": [[5.657, 4.359, 9.303], [4.971, 0.025, 6.925], [4.008, 7.774, 2.339], [4.528, 7.103, 5.347], [9.062, 4.163, 4.951], [10.405, 3.667, 10.729], [7.299, 6.498, 4.85], [1.912, 10.253, 6.279], [4.173, 1.902, 10.621], [2.909, 5.422, 9.937], [8.867, 7.919, 9.871], [2.99, 10.623, 8.949], [5.694, 5.246, 2.439], [8.667, 0.093, 2.986], [4.154, 9.961, 4.265], [4.664, 3.019, 6.713], [4.385, 9.917, 0.455], [3.024, 0.846, 2.157], [9.098, 1.327, 8.978], [8.601, 2.859, 2.196], [6.616, 1.789, 0.045], [2.236, 3.603, 1.505], [2.314, 2.661, 8.41], [0.294, 1.321, 1.593], [0.152, 9.966, 10.035], [9.484, 8.303, 4.263]]}}, "structure_relaxed_by_dft": {"cubic_cell_side_angstrom": 10.807, "positions_angstrom": {"Al": [[0.224, 6.575, 9.137], [10.696, 1.955, 6.641], [2.098, 7.418, 7.575], [9.57, 6.785, 6.813], [3.753, 4.247, 3.982], [7.963, 5.242, 0.141], [6.646, 10.346, 9.488]], "Ca": [[5.924, 1.946, 3.665], [7.12, 8.093, 1.639], [0.63, 7.046, 1.327], [8.108, 10.491, 6.101], [1.854, 7.673, 4.486]], "N": [[5.373, 0.528, 0.101], [3.335, 2.293, 1.227], [0.705, 2.92, 0.951], [8.288, 3.671, 3.597], [4.95, 8.634, 1.278], [8.586, 5.642, 5.638], [10.497, 8.319, 10.171], [9.567, 1.458, 2.313], [2.08, 6.747, 9.312], [5.467, 2.951, 10.239], [3.31, 10.572, 7.261], [4.393, 8.231, 4.0], [3.12, 1.45, 9.345], [4.231, 0.407, 3.188], [7.609, 1.089, 9.699]], "O": [[9.879, 10.717, 9.067], [2.586, 9.911, 4.806], [9.094, 6.983, 8.519], [3.09, 2.891, 6.998], [5.273, 10.257, 5.43], [6.744, 5.417, 1.293], [0.447, 6.47, 7.305], [6.412, 5.691, 3.803], [7.202, 4.819, 9.468], [1.47, 0.989, 2.663], [6.105, 7.042, 5.851], [1.332, 8.793, 6.718], [7.585, 8.91, 9.874], [7.171, 2.281, 1.506], [2.385, 7.8, 2.287], [10.609, 7.417, 3.568], [2.27, 3.958, 3.094], [3.552, 7.45, 6.595], [7.947, 7.72, 3.905], [3.702, 5.806, 4.759], [4.549, 5.474, 9.798], [5.373, 4.091, 7.698], [10.602, 5.161, 10.172], [4.454, 6.213, 2.164], [9.622, 9.877, 3.901], [7.985, 10.039, 1.837], [9.08, 1.478, 7.315], [10.2, 3.337, 5.654], [2.951, 10.507, 0.946], [4.088, 9.615, 9.643], [0.24, 0.066, 0.547], [6.159, 10.17, 7.813], [9.358, 8.301, 5.916], [9.736, 2.616, 9.707], [7.7, 0.681, 4.157], [4.72, 3.312, 5.139], [9.049, 3.964, 0.951], [0.756, 0.537, 6.095], [5.412, 1.591, 6.91], [2.499, 4.0, 9.267], [8.594, 6.858, 0.295], [1.543, 9.993, 9.209], [0.813, 2.389, 8.032], [4.996, 3.838, 2.74], [2.414, 5.045, 0.696]], "Si": [[5.661, 4.372, 9.297], [4.97, 0.02, 6.914], [4.002, 7.756, 2.334], [4.523, 7.092, 5.349], [9.046, 4.155, 4.943], [10.392, 3.658, 10.725], [7.287, 6.496, 4.85], [1.911, 10.242, 6.263], [4.167, 1.904, 10.602], [2.914, 5.433, 9.936], [8.853, 7.913, 9.873], [2.99, 10.603, 8.932], [5.692, 5.231, 2.43], [8.656, 0.089, 2.981], [4.157, 9.94, 4.25], [4.667, 3.024, 6.711], [4.379, 9.903, 0.449], [3.014, 0.836, 2.144], [9.085, 1.331, 8.957], [8.58, 2.854, 2.202], [6.61, 1.789, 0.032], [2.235, 3.599, 1.509], [2.319, 2.666, 8.405], [0.287, 1.319, 1.593], [0.147, 9.956, 10.013], [9.473, 8.301, 4.268]]}}, "run_times": ["melt and quench on the learned potential PET-MAD-S 1.6 (with VASP's single points, to correct its pressure), 6 runs (98 to 100 atoms): 6,333 to 6,949 s each on 4 vCPUs (AMD EPYC).", "r²SCAN+rVV10 relaxation in VASP, 6 runs (98 to 100 atoms): 229 to 389 s each on 16 vCPUs (AMD EPYC, Intel Xeon).", "r²SCAN response to a field in VASP, 4 runs (98 to 100 atoms): 614 to 1,574 s each on 16 vCPUs (AMD EPYC, Intel Xeon).", "r²SCAN+rVV10 force constants in VASP, 4 runs (98 to 100 atoms): 421 to 606 s each on 16 vCPUs (AMD EPYC).", "r²SCAN+rVV10 elastic constants in VASP, 6 runs (98 to 100 atoms): 669 to 1,050 s each on 16 vCPUs (AMD EPYC, Intel Xeon).", "HSE06 levels in VASP, 4 runs (98 to 100 atoms): 99 to 232 s each on 16 vCPUs (AMD EPYC, Intel Xeon).", "r²SCAN optical spectrum in VASP, 4 runs (98 to 100 atoms): 472 to 633 s each on 16 vCPUs (AMD EPYC)."]}